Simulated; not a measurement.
{"material": "ScAu", "space_group": "Pm-3m (221)", "method": "Plane-wave PAW DFT in our DFT code, on a perfect, fully ordered crystal, which may really be disordered, or stable only at another pressure or temperature. The main method, r²SCAN, relaxed it at 0 K within its space group, and searched its primitive cell for a lower electronic or magnetic state. Its Fermi surface is in r²SCAN, PBEsol, LAK (the meta-GGA of Lebeda, Aschebrock and Kümmel), HSE06 and r²SCAN with spin–orbit coupling, all from that structure and any moments, with no further search. Spin–orbit coupling is left out unless it's named. The interpolated bands were cut into sheets at a row of energies, for a thermal mean at 295 K, and Chambers's formula was summed over the electrons' semiclassical orbits on them, without magnetic breakdown. Except in any section on phonons, the scattering isn't calculated. Every state is assumed to have either the same mean free path λ or the same relaxation time, whose size then cancels from the weak-field Hall coefficient.", "definitions": "The Hall tensor R is that of E = (R B) × J, and is negative for electrons. Its mean is a third of its trace. The Hall density is 1/|eR|, from that mean, and counts the carriers only for a single round pocket. ρλ is the resistivity times an equal path, and its mean is that of the mean conductivity. The Hall mobility is the size of the mean R over the mean resistivity, so in an anisotropic metal it mixes directions. It's left out where the anisotropy is extreme, or puts it above the mobility for every choice of axes. The ballistic conductance is per area of the named plane. x lies along a, y in the plane of a and b, and z at right angles to both.", "tests": "Our tests, as shares of a Hall tensor's largest component (or of 0.5e-10 m³/C, if that is more), for assumed scattering: in the main method, finer meshes and sheets moved about 4,000 metals' tensors at 0 K by a median 0.3%, about one in 100 by over 10%, and the worst by 56%. Our own sum over the triangles stands in for the orbits where the usual sheets failed, where ρλ differs over tenfold between directions, or where the tensors at 0 and 295 K lie very far apart. In PBEsol, VASP with BoltzTraP2 repeated 131 cells of up to 8 atoms within a median 2.5% for equal paths and 5% for equal times, though a tenth were over about 20% off, and the worst 73%. The finer settings moved the mean transverse magnetoresistance at 100 T nm by a median 0.3% of itself and up to 20%, where it's over 0.001%. HSE06's k-mesh is twice as coarse as the others', and neither it nor the phonons' meshes were tested.", "lab_check": "Our Hall coefficients missed their lab check, which was fixed beforehand for equal paths. In 15 nonmagnetic compounds at room temperature, two of them silicides and none an aluminide, the main method's differed from the measured ones by a median 59%, with one sign wrong, and 5 of 14 elements' signs were wrong too. For equal times the compounds' differed by 57%, with no sign wrong. With the phonons' own scattering they differed by 39%, with no sign wrong, in the 14 that gave a value. Most of the measurements are of films or were read off figures, and three doubtful ones were left out. Other studies of three of our worst misses, which we looked for only afterwards, differ from those used by up to tenfold and lie nearer to ours, so these figures may overstate our errors up to twofold.", "series": ["The Au–Sc system: Hall coefficients", "Crystals in Pm-3m with 1 Au and 1 X in the primitive cell: Hall coefficients", "Crystals in Pm-3m with 1 Sc and 1 X in the primitive cell: Hall coefficients"], "doubts": ["Some of these results are doubtful; see the notes after them."], "with_the_phonons'_scattering": {"method": "The linearised Boltzmann equation was solved at 295 K, at each functional's own 0 K lattice and without spin–orbit coupling, with harmonic phonons and their couplings from density-functional perturbation theory. It leaves out thermal expansion, anharmonicity, defects and all other scattering. The mean free path is ρλ over the resistivity, averaged over three axes.", "by_method": {"RPBE": {"Hall_coefficient_1e-10_m3_C": 0.761, "resistivity_uohm_cm": 34.1, "mean_free_path_nm": 2.91, "Hall_mobility_cm2_V_s": 2.2, "cell_lengths_A": [3.439, 3.439, 3.439]}}, "no_result": {"r²SCAN": "Its harmonic phonons have imaginary modes, of up to 2.9i meV, beside which the scattering has no converged value.", "PBEsol": "Its harmonic phonons have imaginary modes, of up to 2.8i meV, beside which the scattering has no converged value."}, "the_resistivity's_lab_check": "This method missed its lab check. At room temperature the main method differed from the measured phonon-limited resistivities of 10 compounds by a factor of 1.6 on average (7 too low). Studies of one compound can differ by 70%. It differed from 16 less certain values, most of which include defects' resistance, by a factor of 1.9 on average (15 too low)."}, "Hall_coefficient_at_295_K_for_assumed_scattering_1e-10_m3_C": {"r²SCAN": {"equal_mean_free_paths": 0.582, "equal_relaxation_times": 0.391}, "PBEsol": {"equal_mean_free_paths": 0.047, "equal_relaxation_times": 0.39}, "LAK": {"equal_mean_free_paths": 0.574, "equal_relaxation_times": 0.366}, "HSE06": {"equal_mean_free_paths": 0.567, "equal_relaxation_times": 0.308}, "r²SCAN with spin–orbit coupling": {"equal_mean_free_paths": 0.518, "equal_relaxation_times": 0.51}}, "its_mean_for_equal_paths": {"sign": "It's within 0.05e-10 m³/C of zero in at least one method, so its sign is unsure.", "range_across_methods_1e-10_m3_C": 0.535, "as_percent_of_their_mean_size": 120.0}, "from_that_mean": {"r²SCAN": {"sign": "as of holes", "Hall_density_1e22_per_cm3": 10.7, "Hall_density_per_atom": 2.08, "Hall_mobility_for_each_nm_of_path_cm2_V_s": 0.604}, "LAK": {"sign": "as of holes", "Hall_density_1e22_per_cm3": 10.9, "Hall_density_per_atom": 2.11, "Hall_mobility_for_each_nm_of_path_cm2_V_s": 0.606}, "HSE06": {"sign": "as of holes", "Hall_density_1e22_per_cm3": 11.0, "Hall_density_per_atom": 2.13, "Hall_mobility_for_each_nm_of_path_cm2_V_s": 0.612}, "r²SCAN with spin–orbit coupling": {"sign": "as of holes", "Hall_density_1e22_per_cm3": 12.1, "Hall_density_per_atom": 2.34, "Hall_mobility_for_each_nm_of_path_cm2_V_s": 0.505}}, "by_band_in_r²SCAN_for_equal_paths": {"about": "The bands near the Fermi level, upwards in energy, but for those with next to no part. Two that a screw axis sticks together on a face of the zone count as one.", "bands": [{"percent_of_the_conductivity": 51.8, "part_of_the_mean_Hall_coefficient_1e-10_m3_C": 1.08}, {"percent_of_the_conductivity": 48.2, "part_of_the_mean_Hall_coefficient_1e-10_m3_C": -0.5}]}, "magnetoresistance": {"about": "The rise of the resistivity in a field, in % and to no finer than 0.001, for equal paths. It depends only on the field times the path. A mean is over fields and currents along x, y and z. These values have no lab check.", "transverse_mean": {"r²SCAN": {"100 T nm": 0.74, "1000 T nm": 18.0}, "PBEsol": {"100 T nm": 0.77, "1000 T nm": 21.0}, "LAK": {"100 T nm": 0.8, "1000 T nm": 18.0}, "HSE06": {"100 T nm": 0.86, "1000 T nm": 18.0}, "r²SCAN with spin–orbit coupling": {"100 T nm": 0.52, "1000 T nm": 16.0}}, "longitudinal_mean": {"r²SCAN": {"100 T nm": 0.18, "1000 T nm": 4.2}, "PBEsol": {"100 T nm": 0.19, "1000 T nm": 4.6}, "LAK": {"100 T nm": 0.18, "1000 T nm": 4.1}, "HSE06": {"100 T nm": 0.18, "1000 T nm": 3.6}, "r²SCAN with spin–orbit coupling": {"100 T nm": 0.087, "1000 T nm": 2.7}}}, "Fermi_surface": {"r²SCAN": {"rho_lambda_1e-16_ohm_m2": 9.64, "mean_speed_1e5_m_s": 6.88, "ballistic_conductance_1e15_S_m2": {"(001)": 0.678, "(110)": 0.783, "(111)": 0.845}}, "PBEsol": {"rho_lambda_1e-16_ohm_m2": 9.24, "mean_speed_1e5_m_s": 6.05, "ballistic_conductance_1e15_S_m2": {"(001)": 0.72, "(110)": 0.818, "(111)": 0.872}}, "LAK": {"rho_lambda_1e-16_ohm_m2": 9.48, "mean_speed_1e5_m_s": 7.12, "ballistic_conductance_1e15_S_m2": {"(001)": 0.686, "(110)": 0.796, "(111)": 0.863}}, "HSE06": {"rho_lambda_1e-16_ohm_m2": 9.27, "mean_speed_1e5_m_s": 8.58, "ballistic_conductance_1e15_S_m2": {"(001)": 0.693, "(110)": 0.814, "(111)": 0.889}}, "r²SCAN with spin–orbit coupling": {"rho_lambda_1e-16_ohm_m2": 10.2, "mean_speed_1e5_m_s": 6.34, "ballistic_conductance_1e15_S_m2": {"(001)": 0.648, "(110)": 0.735, "(111)": 0.788}}}, "at_0_K": {"Hall_coefficient_1e-10_m3_C": {"r²SCAN": {"equal_mean_free_paths": 0.599, "equal_relaxation_times": 0.395}}, "largest_change_of_a_component_with_finer_meshes_and_sheets_in_r²SCAN": {"equal_mean_free_paths": {"1e-10_m3_C": 0.0, "percent_of_the_largest_component": 0.1}, "equal_relaxation_times": {"1e-10_m3_C": 0.0, "percent_of_the_largest_component": 0.1}}}, "copper_calculated_likewise": {"Hall_coefficient_at_295_K_1e-10_m3_C": {"with_the_phonons'_scattering": {"r²SCAN": -0.399, "PBEsol": -0.389, "RPBE": -0.477}, "equal_mean_free_paths": {"r²SCAN": -0.357, "PBEsol": -0.358, "LAK": -0.35, "HSE06": -0.375}, "equal_relaxation_times": {"r²SCAN": -0.452, "PBEsol": -0.453, "LAK": -0.444, "HSE06": -0.472}}, "transverse_magnetoresistance_at_100_T_nm_percent": {"r²SCAN": 0.027, "PBEsol": 0.027, "LAK": 0.027, "HSE06": 0.028}}, "structure_in_r²SCAN": {"conventional_cell": {"lengths_A": [3.3838, 3.3838, 3.3838], "angles_deg": [90.0, 90.0, 90.0]}, "primitive_vectors_A": [[3.3838, 0.0, 0.0], [0.0, 3.3838, 0.0], [0.0, 0.0, 3.3838]], "fractional_sites": [["Sc", 0.0, 0.0, 0.0], ["Au", 0.5, 0.5, 0.5]]}, "notes_on_the_results": {"doubts": ["In HSE06 the program warned of a possible lower state, with a gap or unpaired spins, though true metals can get that warning too. None was searched for.", "Its lattice has imaginary harmonic phonons at 295 K in r²SCAN and PBEsol, of up to 2.9i meV. Whether the real crystal keeps this structure wasn't calculated. In PBEsol the program warned that its phonons hadn't converged with their meshes."]}, "run_times": ["r²SCAN relaxation of the crystal, with a search for lower electronic states, in our DFT code (2 atoms): 78 s on 32 vCPUs (Intel Xeon).", "r²SCAN Fermi sheets at 295 K, with their orbits in a magnetic field, in our DFT code (2 atoms): 67 s on 16 vCPUs (Intel Xeon).", "r²SCAN Fermi sheets at 0 K, with their orbits in a magnetic field, in our DFT code, 2 runs (2 atoms): 7 to 11 s each on 16 vCPUs (AMD EPYC).", "PBEsol Fermi sheets at 295 K, with their orbits in a magnetic field, in our DFT code (2 atoms): 45 s on 16 vCPUs (Intel Xeon).", "LAK Fermi sheets at 295 K, with their orbits in a magnetic field, in our DFT code (2 atoms): 42 s on 16 vCPUs (AMD EPYC).", "HSE06 Fermi sheets at 295 K, with their orbits in a magnetic field, in our DFT code (2 atoms): 63 s on 16 vCPUs (AMD EPYC).", "r²SCAN with spin–orbit coupling Fermi sheets at 295 K, with their orbits in a magnetic field, in our DFT code (2 atoms): 33 s on 16 vCPUs (AMD EPYC).", "r²SCAN phonons and their Hall coefficient, in our DFT code (2 atoms): 688 s on 32 vCPUs (Intel Xeon).", "PBEsol relaxation of the crystal, with a search for lower electronic states, in our DFT code (2 atoms): 18 s on 32 vCPUs (AMD EPYC 9755).", "PBEsol phonons and their Hall coefficient, in our DFT code (2 atoms): 159 s on 32 vCPUs (Intel Xeon).", "RPBE relaxation of the crystal, with a search for lower electronic states, in our DFT code (2 atoms): 61 s on 32 vCPUs (Intel Xeon).", "RPBE phonons and their Hall coefficient, in our DFT code (2 atoms): 356 s on 32 vCPUs (AMD EPYC 9755)."]}